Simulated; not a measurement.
{"formula": "BaPbP2O7", "space_group": "Pnma", "property": "relaxed structure and formation energy", "method": {"name": "r²SCAN", "program": "dft", "known_error": "On oxides and halides in our tests, it missed measured formation enthalpies by 0.07 eV per atom and volumes by 1% on average. Its competing phases and elements may have used any of our builds. Put on one zero, their energies agreed within 0.13 meV per atom in nine of ten, but about one magnetic run in fifty ended in another state."}, "notes": ["A learned potential took the relaxation's first steps, and DFT finished it. No distortion of lower symmetry was looked for, except any that an order of spins or orbitals brings, so the crystal may be unstable against one.", "The values with spin–orbit coupling rest on a further run, with no atom moved. All the others leave it out. In our tests on four compounds of Pb, formation energies lay 0.12 eV per atom below measured enthalpies on average without the coupling, and 0.03 below with it.", "The hull is built from a list of measured and predicted phases of these elements, in the same method. Most of those were relaxed by a learned potential and then loosely by DFT, which in a few left the potential's cell as it was.", "Without spin–orbit coupling, which lowers free atoms of Tl, Pb, Bi and Po, the cohesive energy is too high.", "A label such as P1 counts that element's sites, in the structure's order.", "The formation energy is relative to bcc Ba, fcc Pb, black P (measured enthalpies usually start from red P or else from white P, which lies higher) and O₂ molecules.", "Our list of phases has no other structure of this formula, so none was compared.", "The gap in r²SCAN is typically 20 to 30% too narrow, by our tests.", "With spin–orbit coupling a gap in r²SCAN is usually too narrow, so it needn't be nearer the real one than the gap without."], "caution": "Some of these results are doubtful; see the notes after them.", "values": {"formation_energy_eV_per_atom": -2.583, "energy_above_hull_meV_per_atom": 0, "cohesive_energy_eV_per_atom": 5.45, "band_gap_eV": 5.08, "gap_is_direct": false, "least_direct_gap_eV": 5.18, "density_g_per_cm3": 4.98, "volume_Å3_per_atom": 15.73, "magnetic_order": "none", "formation_energy_with_spin_orbit_eV_per_atom": -2.549, "band_gap_with_spin_orbit_eV": 4.56, "least_direct_gap_with_spin_orbit_eV": 4.59, "dimensions_of_bonding": 3, "is_polar": false, "nearest_neighbours_Å": {"P–O": 1.52, "Pb–O": 2.43, "Ba–O": 2.68}, "neighbours": {"Ba": "9 O at 2.68 to 3.12 Å", "Pb": "9 O at 2.43 to 2.93 Å", "P1 and P2": "4 O at 1.52 to 1.61 Å", "O1": "2 P at 1.61 Å (131° apart)", "O2 and O5": "1 P at 1.52 to 1.53 Å, 1 Ba at 2.68 to 2.72 Å and 2 Pb at 2.68 to 2.93 Å", "O3": "1 P at 1.52 Å, 1 Pb at 2.43 Å (P–O–Pb 164°) and 2 Ba at 3.12 Å", "O4": "1 P at 1.53 Å, 1 Pb at 2.72 Å and 2 Ba at 2.76 and 2.80 Å"}, "shortest_distances_of_other_pairs_Å": {"Pb–P": 3.23}, "lowest_mixture_of_other_formulas": [{"formula": "Ba2P2O7", "space_group": "Pnma", "share_of_atoms": 0.5, "formation_energy_eV_per_atom": -3.018, "structure_is_from": "the Materials Project"}, {"formula": "Pb2P2O7", "space_group": "P-1", "share_of_atoms": 0.5, "formation_energy_eV_per_atom": -2.141, "structure_is_from": "the Materials Project"}], "energy_above_that_mixture_meV_per_atom": -3}, "structure": {"cell": {"a": 9.132, "b": 5.63, "c": 13.458}, "sites": [["Ba", "4c", 0.1582, 0.25, 0.2397], ["Pb", "4c", 0.1367, 0.25, 0.9116], ["P", "4c", 0.0429, 0.25, 0.6799], ["P", "4c", 0.2827, 0.25, 0.5342], ["O", "4c", 0.1142, 0.25, 0.5704], ["O", "4c", 0.2768, 0.25, 0.4217], ["O", "4c", 0.3785, 0.25, 0.8366], ["O", "8d", 0.0931, 0.0277, 0.735], ["O", "8d", 0.1434, 0.5261, 0.0742]], "relaxed_in": "r²SCAN", "before_relaxation": {"source": "a calculated one from the Materials Project", "space_group": "Pnma", "cell": {"a": 9.13, "b": 5.636, "c": 13.461}, "sites": [["Ba", "4c", 0.1576, 0.25, 0.2395], ["Pb", "4c", 0.1365, 0.25, 0.9116], ["P", "4c", 0.0435, 0.25, 0.6795], ["P", "4c", 0.2832, 0.25, 0.5339], ["O", "4c", 0.1155, 0.25, 0.5705], ["O", "4c", 0.2768, 0.25, 0.4216], ["O", "4c", 0.3795, 0.25, 0.8374], ["O", "8d", 0.0935, 0.0284, 0.7345], ["O", "8d", 0.1428, 0.5268, 0.0736]]}}, "notes_on_the_results": {"notes": ["Through its 9 O, Ba shares faces with 2 Pb, edges with 2 Ba, 3 Pb and 2 P, and corners with 2 Ba and 5 P. Through its 9 O, Pb shares faces with 2 Ba, edges with 3 Ba, 2 Pb and 4 P, and corners with 2 Pb and 1 P. Through its 4 O, P1 shares edges with 2 Ba and 1 Pb, and corners with 2 Ba, 1 Pb and 1 P (P–O–P 131°). Through its 4 O, P2 shares edges with 3 Pb, and corners with 3 Ba and 1 P (P–O–P 131°).", "The relaxed crystal is itself among the listed phases, one from the Materials Project, and the Materials Project or the COD lists a sample in its space group.", "No moments survive from a start with parallel spins.", "The band gap is indirect, from Γ to the zone-boundary point k = (0.5, 0, 0.5). The least direct gap lies at a point near k = (0.39, 0, 0.3). Here k is in the reciprocal axes of the conventional cell.", "Its band edges weren't searched for again with spin–orbit coupling, so its gap with that may be too wide."]}, "run_times": {"relaxation_and_ground_state": ["The learned potential PET-MAD, first guess at the structure, which DFT may not use (44 atoms): 12 s on 4 vCPUs (Intel Xeon).", "r²SCAN single point, 2 runs (44 atoms): 14 s (16 k-points, spin-polarised) and 18 s (60 k-points) on 16 vCPUs (AMD EPYC).", "r²SCAN single point (44 atoms, 12 k-points): 18 s on 4 vCPUs (AMD EPYC).", "r²SCAN relaxation (44 atoms, 16 k-points, 6 steps): 18 s on 16 vCPUs (AMD EPYC).", "r²SCAN single point with band energies, 3 runs (44 atoms, 16 k-points): from 18 s (bands at 15 k-points) to 31 s (bands at 47 k-points) on 16 vCPUs (AMD EPYC), summing to 68 s.", "r²SCAN+SOC single point with band energies (44 atoms, 12 k-points, bands at 12 k-points): 35 s on 16 vCPUs (AMD EPYC).", "Together these used 43 vCPU-minutes."]}}